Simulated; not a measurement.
{"formula": "Rb8AuI4Cl3", "space_group": "R-3m", "property": "Mössbauer parameters", "of": {"nucleus": "197Au"}, "method": {"name": "r²SCAN+rVV10", "program": "dft", "known_error": "Those of linear gold(I) were 11 to 38% too small, and those of square-planar gold(III) up to 1.9 mm/s off, most of all where the measured one is near zero."}, "notes": ["Spin–orbit coupling is left out, which can move the gradients at and beside Au and I. In our tests it moved some heavy elements' by next to nothing, and Bi's in Bi₂Se₃ by over half.", "The line was fitted to shifts from −1.47 to +2.45 mm/s, so one outside that range may be further off.", "The remaining notes are on the crystal's structure and ground state.", "In our tests on compounds of Rh, Ir, Pd, Pt or Au with oxygen or a halogen, the gap in r²SCAN+rVV10 was typically 30 to 50% narrower than HSE06's, which may itself be too wide.", "With spin–orbit coupling a gap in r²SCAN+rVV10 is usually too narrow, so it needn't be nearer the real one than the gap without."], "values": {"sites": {"Au": {"isomer_shift_mm_per_s": null, "quadrupole_splitting_mm_per_s": -0.32, "Vzz_1e21_V_per_m2": -2.98, "asymmetry": 0, "Vzz_axis": "along c"}}}, "structure": {"cell": {"a": 9.836, "c": 24.111}, "sites": [["Rb", "6c", 0, 0, 0.2598], ["Rb", "18h", 0.1634, 0.8366, 0.592], ["Au", "3a", 0, 0, 0], ["I", "3b", 0, 0, 0.5], ["I", "9d", 0.5, 0, 0.5], ["Cl", "9e", 0.5, 0, 0]], "relaxed_in": "r²SCAN+rVV10", "starting_structure": "a calculated one from the Alexandria database"}, "ground_state": {"method": "r²SCAN+rVV10", "program": "dft", "energy_above_hull_meV_per_atom": 30, "magnetic_order": "none"}, "notes_on_the_results": {"notes": ["The parameters are for atoms at rest. Velocities are for the γ ray of 77.3 keV. The splitting has the sign of eQVzz, for the ground level's tabulated quadrupole moment Q of +547 mb (Stone, IAEA, INDC(NDS)-0833, 2021).", "At Au the isomer shift comes out as +8.84 mm/s.", "By Löwdin's projections in the DFT code, Au's d orbitals hold 9.96 electrons, and dxy + dx²−y² − (dxz + dyz)/2 − dz² is 0.00, with z along the axis of Vzz. These counts move charge from anions to cations, so they compare only between sites with like neighbours, and to about 0.03 electron. A positive imbalance makes Vzz more positive, but uneven p orbitals, which aren't counted, often outweigh it.", "The isomer shift is against a source in Pt, from the density at the nucleus by a straight line that is fitted to the measured shifts of 12 sites. It misses those by nearly a fifth of their range, so the shift isn't given as a value."]}, "run_times": {"this_property": ["r²SCAN+rVV10 single point with electric field gradients (16 atoms, 4×4×4 k-mesh): 75 s on 4 vCPUs (Intel Xeon).", "r²SCAN+rVV10 single point (16 atoms, 4×4×4 k-mesh): 79 s on 4 vCPUs (Intel Xeon).", "Together these used 10 vCPU-minutes."]}}